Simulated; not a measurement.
{"formula": "SiC", "space_group": "P6_3mc", "property": "a dopant's or impurity's charge states, levels and formation energy", "of": {"defect": "Co on Si's site", "site": ["Si", "2b", "1/3", "2/3", 0.2501]}, "series": ["Guests on Si's site in SiC (P6_3mc)", "Co on Si's site in different crystals"], "results": {"r²SCAN": {"method": {"name": "r²SCAN supercell at one k-point, searched from several starting structures in PBEsol, corrected for its size, and set against HSE06's band edges, with the energies of the states that are stable or nearly so from a larger supercell of 184 atoms", "program": "VASP 6.6.1 for the supercells and the alignment of the band edges, and our DFT code for the host's permittivities, gap in HSE06 and competing phases, with our own scripts for the search, the relaxations and the size correction", "known_error": "As it's run here, against 45 measured levels of 3d metals on a site (19 in Si or Ge), this method was 0.21 eV off on average, or 17% of the gap (101% at worst), and mostly too high, where guessing mid-gap is 24% off. Any that it didn't find in the gap (8) count as at its edge. That missed our pass mark, since it often mistook the change from one guest to another. As it's run here, 30 levels of 3d metals were 0.19 eV from measured ones on average, or 22% of their mean depth, and mostly too high. Any that it didn't find in the gap (1) count as at its edge. The tests of the method as it's run here weren't blind: the calculation, and our rules for which values count, were refined after results on those cases had been seen, though nothing was fitted to them. With earlier builds and no larger supercell, a blind test passed our mark on 28 levels of Ti to Cu, nearly all in tetrahedral semiconductors, whose depths were 0.18 eV from measured ones on average (21% of the mean depth), though both in gaps of over 3.5 eV were 0.8 eV too high. Formation energies were checked only for 8 interstitial 3d metals in Si, and were 0.43 eV (16%) from measured ones on average, and mostly too low.", "formation_energies": "They are VASP's, all lowered by 0.01 eV, which is our DFT code's difference from it on single points at a charge of 0, each with its own elements. That is because VASP's PAW files here are lighter."}, "values": {"host_band_gap_in_HSE06_eV": 3.14, "stable_charges": [1, 0, -1, -2], "transition_levels": [{"charges": "+1/0", "above_valence_band_eV": 1.31, "below_conduction_band_eV": 1.83}, {"charges": "0/-1", "above_valence_band_eV": 1.72, "below_conduction_band_eV": 1.42}, {"charges": "-1/-2", "above_valence_band_eV": 2.21, "below_conduction_band_eV": 0.93}], "formation_energy_with_fermi_level_at_valence_band_top_eV": {"+1": 2.57, "0": 3.88, "-1": 5.6, "-2": 7.81, "-3": 11.93}, "formation_energy_with_fermi_level_in_mid_gap_eV": 3.88, "growth_for_these_energies": {"favours_the_defect": "most", "chemical_potentials_from_elements_at_0_K_eV": {"Co": -0.4, "Si": -0.59}, "in_equilibrium_with": ["elemental C", "solid CoSi from the Materials Project"]}, "unpaired_electrons": {"+1": 0, "0": 1, "-1": null, "-2": 3}}, "bader_charges": {"method": "Bader's partition of r²SCAN's density in our DFT code, on VASP's structures and spins, in units of e. They are usually much smaller than formal charges.", "by_the_cell's_charge": {"+1": {"guest": 0.85, "atom_that_it_replaces": 2.89, "nearest_neighbours": [{"element": "C", "count": 4, "mean_charge": -2.25, "in_the_perfect_crystal": -2.89}]}, "0": {"guest": 0.86, "atom_that_it_replaces": 2.89, "nearest_neighbours": [{"element": "C", "count": 4, "mean_charge": -2.4, "in_the_perfect_crystal": -2.89}]}, "−1": {"guest": 0.86, "atom_that_it_replaces": 2.89, "nearest_neighbours": [{"element": "C", "count": 4, "mean_charge": -2.56, "in_the_perfect_crystal": -2.89}]}, "−2": {"guest": 0.85, "atom_that_it_replaces": 2.89, "nearest_neighbours": [{"element": "C", "count": 4, "mean_charge": -2.71, "in_the_perfect_crystal": -2.89}]}}}, "second_code": {"method": "Our DFT code repeated the stable states in r²SCAN as single points on VASP's structures and spins, with its own PAW files and its own energies of the elements. It then searched each for a lower electronic state, with the spin free and the atoms held. The structures, the band edges, any change in a larger supercell and any hydrogen-like estimate are taken from the first calculation, so those aren't checked.", "levels_above_valence_band": {"(+1/0)": {"VASP_eV": 1.31, "dft_eV": 1.31, "difference_as_percent_of_the_gap": 0.0}, "(0/−1)": {"VASP_eV": 1.72, "dft_eV": 1.71, "difference_as_percent_of_the_gap": -0.4}, "(−1/−2)": {"VASP_eV": 2.21, "dft_eV": 2.19, "difference_as_percent_of_the_gap": -0.6}}, "formation_energy_from_the_elements_in_mid_gap": {"VASP_eV": 4.08, "dft_eV": 4.07, "difference_as_percent": -0.3}, "search_by_charge": {"+1": "It found no state more than 0.05 eV lower.", "0": "It found no state more than 0.05 eV lower.", "−1": "It found no state more than 0.05 eV lower.", "−2": "It found no state more than 0.05 eV lower."}}, "g0w0": {"method": "Our DFT code ran G₀W₀ from r²SCAN, without spin–orbit coupling, on the host's own cell, with a k-mesh of 6×6×2, and on the defect's closed shells, with the supercell's 96 sites and one k-point. A closed shell's quasiparticle gives the level with the atoms held, and our own code corrects that for the cell's size, taking its charge as a point. VASP's energy of the relaxation that follows is added where an electron leaves, and subtracted where one arrives. A level that takes several electrons at once is the mean of its steps. These levels weren't converged in the cell's size or checked against measurements, and a d or f level can depend strongly on the functional from which G₀W₀ starts.", "host's_gap_eV": 3.47, "levels": {"(+1/0)": {"r²SCAN's_level_as_percent_of_HSE06's_gap": 42, "G₀W₀'s_level_above_its_valence_band_eV": 1.42, "as_percent_of_its_gap": 41, "steps": [{"from_charge": 1, "to_charge": 0, "G₀W₀'s_level_with_the_atoms_held_eV": 1.69, "r²SCAN's_relaxation_energy_eV": 0.32, "change_in_a_larger_supercell_eV": 0.05}]}}}}, "HSE06": {"method": {"name": "HSE06 supercell at one k-point, with the atoms relaxed from where r²SCAN left them after a search in PBEsol, and also from where the other hybrid did, and corrected for its size, with r²SCAN's changes of energy in a larger supercell of 184 atoms", "program": "Our DFT code, after the semilocal runs in VASP 6.6.1, with our own scripts for the search, the relaxations and the size correction", "known_error": "As it's run here, against 45 measured levels of 3d metals on a site (19 in Si or Ge), this method was 0.18 eV off on average, or 16% of the gap (101% at worst), where guessing mid-gap is 24% off. Any that it didn't find in the gap (7) count as at its edge. That missed our pass mark, since it often mistook the change from one guest to another. As it's run here, 30 levels of 3d metals were 0.18 eV from measured ones on average, or 21% of their mean depth. Any that it didn't find in the gap (5) count as at its edge. The tests of the method as it's run here weren't blind: the calculation, and our rules for which values count, were refined after results on those cases had been seen, though nothing was fitted to them."}, "values": {"host_band_gap_eV": 3.14, "stable_charges": [1, 0, -1, -2], "transition_levels": [{"charges": "+1/0", "above_valence_band_eV": 0.87, "below_conduction_band_eV": 2.27}, {"charges": "0/-1", "above_valence_band_eV": 1.17, "below_conduction_band_eV": 1.97}, {"charges": "-1/-2", "above_valence_band_eV": 1.84, "below_conduction_band_eV": 1.3}], "capture_of_a_carrier": {"charge_before": -2, "captures": "hole", "zero_phonon_line_eV": 1.84, "relaxation_energy_eV": 0.28, "mean_phonon_energy_meV": 93, "huang_rhys_factor": 3.0, "classical_barrier_to_nonradiative_capture_eV": 2.17, "emission_peak_if_radiative_eV": 1.56, "emission_width_at_300_K_eV": 0.39}}}, "DD-RSH-CAM": {"method": {"name": "DD-RSH-CAM supercell at one k-point, with the atoms relaxed from where r²SCAN left them after a search in PBEsol, and also from where the other hybrid did, and corrected for its size, with r²SCAN's changes of energy in a larger supercell of 184 atoms", "program": "Our DFT code, after the semilocal runs in VASP 6.6.1, with our own scripts for the search, the relaxations and the size correction", "known_error": "As it's run here, against 42 measured levels of 3d metals on a site (19 in Si or Ge), this method was 0.23 eV off on average, or 19% of the gap (89% at worst), where guessing mid-gap is 24% off. Any that it didn't find in the gap (7) count as at its edge. That missed our pass mark, since it often mistook the change from one guest to another. It gave no value for 3 more. As it's run here, 27 levels of 3d metals were 0.44 eV from measured ones on average, or 51% of their mean depth. We count that as a miss. Any that it didn't find in the gap (7) count as at its edge. It gave no value for 3 more, which may be the harder ones. The tests of the method as it's run here weren't blind: the calculation, and our rules for which values count, were refined after results on those cases had been seen, though nothing was fitted to them."}, "values": {"host_band_gap_eV": 3.34, "stable_charges": [1, 0, -1, -2], "transition_levels": [{"charges": "+1/0", "above_valence_band_eV": 0.69, "below_conduction_band_eV": 2.64}, {"charges": "0/-1", "above_valence_band_eV": 1.0, "below_conduction_band_eV": 2.34}, {"charges": "-1/-2", "above_valence_band_eV": 1.83, "below_conduction_band_eV": 1.51}], "capture_of_a_carrier": {"charge_before": -2, "captures": "hole", "zero_phonon_line_eV": 1.83, "relaxation_energy_eV": 0.32, "mean_phonon_energy_meV": 93, "huang_rhys_factor": 3.4, "classical_barrier_to_nonradiative_capture_eV": 1.79, "emission_peak_if_radiative_eV": 1.51, "emission_width_at_300_K_eV": 0.42}}}}, "formation_energy_from_the_elements_in_mid_gap": {"about": "The guest comes from its element at 0 K, and any atom that it replaces returns to its own, so no compound limits their chemical potentials. The Fermi level is in the middle of HSE06's gap, and each method has its own lowest charge there. The elements have r²SCAN's structures and magnetic orders in each method, but for weak moments and moves worth under 0.05 eV, and any change that r²SCAN found in a larger supercell is added in each. Unless it's noted otherwise, the r²SCAN and rev-vdW-DF2 values are VASP's, shifted by our DFT code's difference from it on single points in r²SCAN. The HSE06 value comes from the same code and supercells as its levels, with no dispersion forces. The rev-vdW-DF2 value comes from single points in VASP on r²SCAN's structures and spins, at each charge within 0.5 eV of the lowest in r²SCAN. HSE06's and rev-vdW-DF2's formation energies haven't been checked against measurements. The charge in mid-gap is 0 in r²SCAN, −1 in HSE06, 0 in rev-vdW-DF2. HSE06's value rests on elemental Co, and a hybrid is poorly suited to a magnetic metal.", "r²SCAN": {"program": "VASP, shifted towards our DFT code", "charge": 0, "energy_eV": 4.07}, "HSE06": {"program": "our DFT code", "charge": -1, "energy_eV": 3.8, "by_charge_with_fermi_level_at_valence_band_top_eV": {"+1": 3.33, "0": 4.2, "−1": 5.37, "−2": 7.21}}, "rev-vdW-DF2": {"program": "VASP, shifted towards our DFT code", "charge": 0, "energy_eV": 3.97}, "agreement": {"on_the_sign": "they agree", "spread_eV": 0.27, "spread_as_percent_of_the_mean_size": 7}}, "explaining_quantities": {"about": "These are for the first supercell, and the charges that came out stable, except those whose energy is only an estimate. Each functional relaxes from the last one's structure, and stops once it's predicted to gain under 8 meV more (16 in r²SCAN, after its first step), so distances may be a few hundredths of an Å off its own minimum, or still the last one's. One k-point can split bonds that should be equal, by as much as 6% for a soft centre in a narrow gap, and so a splitting of that size doesn't show a real distortion. A guest's move off its site may be false too. Orbitals are Kohn–Sham ones at the supercell's one k-point, which misses the band edges, and count from that functional's own valence-band top with no correction for the cell's charge, so they aren't transition levels. The nearest atoms needn't all be bonded.", "host_band_edges_on_r²SCAN's_structure_with_the_mean_potentials_aligned": {"r²SCAN": {"valence_band_top_eV": 0.0, "conduction_band_bottom_eV": 2.61}, "HSE06": {"valence_band_top_eV": -0.48, "conduction_band_bottom_eV": 2.66}}, "host_static_permittivity_in_r²SCAN_principal_values": [9.8, 9.8, 10.4], "r²SCAN": {"moments_and_shares": "within VASP's atomic spheres", "nearest_atoms_of_the_replaced_atom_Å": {"C": [1.89, 1.89, 1.89, 1.89]}, "by_charge": {"+1": {"nearest_atoms_Å": {"C": [1.88, 1.88, 1.88, 1.9]}, "guest_off_its_site_Å": 0.02, "largest_move_of_a_host_atom_Å": 0.03, "the_cell's_moment_μB": 0, "highest_filled_orbital": {"eV": -0.24, "percent_on_the_guest": 10}, "lowest_empty_orbital": {"eV": 1.15, "percent_on_the_guest": 60}}, "0": {"nearest_atoms_Å": {"C": [1.91, 1.91, 1.91, 1.93]}, "guest_off_its_site_Å": 0.03, "largest_move_of_a_host_atom_Å": 0.06, "the_cell's_moment_μB": 1, "moment_on_the_guest_μB": 0.83, "highest_filled_orbital": {"eV": 0.8, "percent_on_the_guest": 51}, "lowest_empty_orbital": {"eV": 1.26, "percent_on_the_guest": 57}}, "-1": {"is_settled": false, "nearest_atoms_Å": {"C": [1.95, 1.95, 1.96, 1.98]}, "guest_off_its_site_Å": 0.01, "largest_move_of_a_host_atom_Å": 0.09, "the_cell's_moment_μB": 2, "moment_on_the_guest_μB": 1.57, "highest_filled_orbital": {"eV": 1.01, "percent_on_the_guest": 49}, "lowest_empty_orbital": {"eV": 1.41, "percent_on_the_guest": 52}}, "-2": {"nearest_atoms_Å": {"C": [2.0, 2.0, 2.0, 2.01]}, "guest_off_its_site_Å": 0.01, "largest_move_of_a_host_atom_Å": 0.12, "the_cell's_moment_μB": 3, "moment_on_the_guest_μB": 2.19, "highest_filled_orbital": {"eV": 1.25, "percent_on_the_guest": 48}, "lowest_empty_orbital": {"eV": 2.95, "percent_on_the_guest": 58}}}}, "HSE06": {"moments_and_shares": "Hirshfeld's and Voronoi's, in our DFT code", "nearest_atoms_of_the_replaced_atom_Å": {"C": [1.89, 1.89, 1.89, 1.89]}, "by_charge": {"+1": {"nearest_atoms_Å": {"C": [1.86, 1.87, 1.87, 1.88]}, "guest_off_its_site_Å": 0.02, "largest_move_of_a_host_atom_Å": 0.04, "the_cell's_moment_μB": 0, "highest_filled_orbital": {"eV": -0.27, "percent_on_the_guest": 2}, "lowest_empty_orbital": {"eV": 1.85, "percent_on_the_guest": 38}}, "0": {"nearest_atoms_Å": {"C": [1.92, 1.92, 1.92, 1.94]}, "guest_off_its_site_Å": 0.03, "largest_move_of_a_host_atom_Å": 0.08, "the_cell's_moment_μB": 1, "moment_on_the_guest_μB": 1.34, "highest_filled_orbital": {"eV": 0.49, "percent_on_the_guest": 20}, "lowest_empty_orbital": {"eV": 1.68, "percent_on_the_guest": 28}}, "-1": {"nearest_atoms_Å": {"C": [1.98, 1.98, 1.99, 1.99]}, "guest_off_its_site_Å": 0.0, "largest_move_of_a_host_atom_Å": 0.1, "the_cell's_moment_μB": 4, "moment_on_the_guest_μB": 2.8, "highest_filled_orbital": {"eV": 0.41, "percent_on_the_guest": 12}, "lowest_empty_orbital": {"eV": 2.68, "percent_on_the_guest": 45}}, "-2": {"nearest_atoms_Å": {"C": [2.02, 2.02, 2.02, 2.04]}, "guest_off_its_site_Å": 0.01, "largest_move_of_a_host_atom_Å": 0.15, "the_cell's_moment_μB": 3, "moment_on_the_guest_μB": 2.42, "highest_filled_orbital": {"eV": 0.92, "percent_on_the_guest": 18}, "lowest_empty_orbital": {"eV": 3.58, "percent_on_the_guest": 2}}}}, "DD-RSH-CAM": {"moments_and_shares": "Hirshfeld's and Voronoi's, in our DFT code", "nearest_atoms_of_the_replaced_atom_Å": {"C": [1.89, 1.89, 1.89, 1.89]}, "by_charge": {"+1": {"nearest_atoms_Å": {"C": [2.01, 2.01, 2.01, 2.03]}, "guest_off_its_site_Å": 0.01, "largest_move_of_a_host_atom_Å": 0.13, "the_cell's_moment_μB": 0, "moment_on_the_guest_μB": 2.16, "highest_filled_orbital": {"eV": -0.25, "percent_on_the_guest": 1}, "lowest_empty_orbital": {"eV": 1.36, "percent_on_the_guest": 13}}, "0": {"nearest_atoms_Å": {"C": [1.98, 2.02, 2.03, 2.07]}, "guest_off_its_site_Å": 0.04, "largest_move_of_a_host_atom_Å": 0.15, "the_cell's_moment_μB": 1, "moment_on_the_guest_μB": 2.33, "highest_filled_orbital": {"eV": 0.31, "percent_on_the_guest": 12}, "lowest_empty_orbital": {"eV": 1.54, "percent_on_the_guest": 12}}, "-1": {"nearest_atoms_Å": {"C": [1.99, 1.99, 1.99, 2.0]}, "guest_off_its_site_Å": 0.01, "largest_move_of_a_host_atom_Å": 0.11, "the_cell's_moment_μB": 4, "moment_on_the_guest_μB": 3.12, "highest_filled_orbital": {"eV": 0.25, "percent_on_the_guest": 7}, "lowest_empty_orbital": {"eV": 2.88, "percent_on_the_guest": 44}}, "-2": {"nearest_atoms_Å": {"C": [2.04, 2.04, 2.04, 2.06]}, "guest_off_its_site_Å": 0.0, "largest_move_of_a_host_atom_Å": 0.17, "the_cell's_moment_μB": 3, "moment_on_the_guest_μB": 2.66, "highest_filled_orbital": {"eV": 0.74, "percent_on_the_guest": 11}, "lowest_empty_orbital": {"eV": 3.79, "percent_on_the_guest": 0}}}}}, "structure": {"host": {"relaxed_in": "r²SCAN", "relaxed_by": "our DFT code", "cell": {"a": 3.078, "c": 10.077}, "sites": [["Si", "2a", 0, 0, 0], ["Si", "2b", "1/3", "2/3", 0.2501], ["C", "2a", 0, 0, 0.1874], ["C", "2b", "1/3", "2/3", 0.4381]], "starting_structure": "a calculated one from the Alexandria database"}, "defect_in_r²SCAN": {"supercell_vectors_Å": [[0.0, 0.0, 10.077], [9.233, 5.331, 0.0], [0.0, 10.662, 0.0]], "the_16_nearest_atoms_from_the_guest_by_charge_Å": {"+1": [["C", 1.54, 0.89, -0.61], ["C", 0.01, -1.77, -0.62], ["C", -1.53, 0.9, -0.62], ["C", 0.01, 0.0, 1.9], ["Si", -3.08, -0.02, 0.03], ["Si", -1.55, -2.66, 0.03], ["Si", -1.52, 0.88, -2.53], ["Si", 0.01, -1.76, -2.53], ["Si", 1.53, 0.88, -2.53], ["Si", -1.52, 2.69, 0.03], ["Si", 1.57, -2.66, 0.03], ["Si", -1.55, 0.9, 2.52], ["Si", 1.53, 2.69, 0.03], ["Si", 3.09, -0.02, 0.03], ["Si", 0.01, -1.8, 2.52], ["Si", 1.57, 0.9, 2.52]], "0": [["C", 1.57, 0.92, -0.57], ["C", -0.06, -1.81, -0.62], ["C", -1.59, 0.86, -0.62], ["C", 0.02, 0.02, 1.93], ["Si", 1.52, 0.88, -2.48], ["Si", 1.53, -2.65, 0.03], ["Si", -0.02, -1.77, -2.5], ["Si", -1.53, 2.65, 0.03], ["Si", -1.55, 0.87, -2.5], ["Si", 3.08, 0.0, 0.04], ["Si", 1.54, 2.68, 0.04], ["Si", -0.01, -1.78, 2.53], ["Si", -1.55, 0.89, 2.53], ["Si", -3.1, -0.02, 0.03], ["Si", -1.57, -2.67, 0.03], ["Si", 1.55, 0.9, 2.54]], "-1, not settled": [["C", -1.59, 0.88, -0.68], ["C", -0.05, -1.83, -0.66], ["C", 1.6, 0.94, -0.66], ["C", 0.01, -0.01, 1.98], ["Si", -1.53, 2.64, 0.0], ["Si", 1.52, -2.65, 0.01], ["Si", 3.06, 0.01, 0.0], ["Si", -1.52, 0.87, 2.52], ["Si", 1.54, 0.9, -2.5], ["Si", 1.55, 2.66, 0.0], ["Si", 1.52, 0.87, 2.52], ["Si", -0.02, -1.78, -2.52], ["Si", -3.08, -0.01, -0.01], ["Si", -0.01, -1.77, 2.53], ["Si", -1.55, 0.88, -2.53], ["Si", -1.55, -2.68, 0.0]], "-2": [["C", 1.63, 0.94, -0.67], ["C", 0.0, -1.88, -0.67], ["C", -1.63, 0.94, -0.67], ["C", 0.0, 0.0, 2.01], ["Si", 1.55, 2.65, -0.02], ["Si", 3.07, 0.02, -0.02], ["Si", 0.0, -1.75, 2.52], ["Si", -1.52, 0.88, 2.52], ["Si", 1.52, 0.88, 2.52], ["Si", 1.52, -2.67, -0.02], ["Si", -3.07, 0.02, -0.02], ["Si", -1.55, 2.65, -0.02], ["Si", -1.52, -2.67, -0.02], ["Si", 0.0, -1.79, -2.5], ["Si", -1.55, 0.9, -2.5], ["Si", 1.55, 0.89, -2.5]]}}}, "notes": {"on all the methods": ["Charges from +1 to −3 were calculated, in a supercell of 96 atoms whose images lie 10.1 Å apart. There, at one mean-value k-point, away from Γ, VASP relaxed 78 defect structures with PBEsol, and then, with r²SCAN, the best at each charge that the defect held. A relaxation stops, often at its first step in the second functional, once it is predicted to gain under 4 meV more in the first or 8 meV in the second (16 after its first step), and that gain is counted. One that runs out of steps may have up to 50 meV left. The size correction (after Kumagai and Oba) uses a static permittivity of 9.8 to 10.4 by axis. Of the structures in PBEsol, 24 began from random distortions on the reported site, at charges of +1, 0, −1 and −2. Where PBEsol left other forms near the best there, the lowest few were relaxed in r²SCAN too. That stage found no clearly lower state that is counted. Each of two sites of Si had its own search through the charges. The numbers here are for the site Si2, on which the defect costs least in r²SCAN, to within 0.05 eV, at a charge of 0.", "The levels on the other site are only for information, and are from r²SCAN's energies in the first supercell, counted from HSE06's valence-band top. On Si1 it costs 0.02 eV more in mid-gap, and has (+1/0) at 1.25 eV; (0/−1) at 1.81 eV; (−1/−2) at 2.25 eV.", "Only the nearest neighbours are listed, so longer bonds may be left out.", "An element's sites are numbered in the order in which the structure lists them.", "Every value leaves out spin–orbit coupling, which in r²SCAN hardly changes the host's gap.", "The host was relaxed with its symmetry kept. On a coarser k-mesh that both codes took, VASP's gap with the supercell's PAW files differs from our DFT code's in HSE06 by +0.004 eV (+0.1%), and in DD-RSH-CAM by +0.027 eV (+0.8%).", "DD-RSH-CAM's share of exact exchange comes from the electronic permittivity in r²SCAN, and wasn't made self-consistent. Fitted to the screening in the random-phase approximation on r²SCAN's bands, its inverse range is 1.45 Å⁻¹.", "The search can still miss a lower structure. In 91 settled defects of a random sample, twelve further random starting structures at each charge that they held lowered the least energy at some Fermi level by over 0.1 eV in 11, in r²SCAN's first supercell. The median of those falls was 0.4 eV (17% of the gap), and the largest 1.9 eV. Counting unstable charges too, 27 of 424 states fell by over 0.1 eV. This record's values include no such further random structures.", "To scale any error here, 0.1 eV is 3.2% of this crystal's gap in HSE06. The tests and other runs of ours that the methods' notes cite mostly used earlier builds of the programs."], "on r²SCAN": ["Aligned by the mean electrostatic potential, HSE06's valence-band top lies 0.48 eV below r²SCAN's, and its conduction-band bottom 0.05 eV above r²SCAN's, whose gap is 2.61 eV with the supercell's settings. Unless it is said below, a deep level stays put while those edges move, so its depth changes by that edge's shift.", "With r²SCAN, VASP also relaxed the states that are stable or nearly so in a larger supercell, of 184 atoms whose images lie 13.0 Å apart, and corrected them likewise. That changed their energies by −0.03 eV at +1, +0.02 eV at 0, 0.00 eV at −1 and −0.04 eV at −2. The results include those changes, while the structures and the relaxation that follows a capture are the first cell's. Any other charge takes the change of the nearest one that was repeated. Counting from the valence-band top, the first cell alone gave (+1/0) at 1.26 eV; (0/−1) at 1.73 eV; (−1/−2) at 2.25 eV.", "At a charge of −1, with two unpaired electrons and 85% of the atoms' spin on one Co, it has 4 C at 1.95 to 1.98 Å, where Si had 4 C at 1.89 Å. At a charge of −2, with three unpaired electrons and 89% of the atoms' spin on one Co, it has 4 C at 2.00 Å, where Si had 4 C at 1.89 Å. At a charge of 0, with one unpaired electron and 83% of the atoms' spin on one Co, it has 4 C at 1.92 Å, where Si had 4 C at 1.89 Å.", "Of that relaxation, 0.09 eV is the correction for the cell's size, mostly for the ions' polarisation beyond it. The motion and its forces are only those within the cell. By the forces that set off that motion, the phonons' mean energy is 82 meV, and so the Huang–Rhys factor is 3.4. That makes the band 0.36 eV wide at half its height in the cold, and 0.37 eV at 300 K. The two states' parabolas cross 1.9 eV up, which is the classical barrier to capture without light. Any error in HSE06's gap passes into these energies. Stiff modes rule the phonons' mean energy, so the Huang–Rhys factor is a lower bound. This isn't the light of a transition within Co's own d or f shells, which wasn't calculated. In our tests of an earlier version of this method in GaN, emission peaks were 0.15 to 0.9 eV too low, or 4 to 26% of its gap.", "Where Co has a partly filled d or f shell, its levels are less sure, since r²SCAN misplaces such a shell. The spin isn't settled, since in the first supercell, with four unpaired electrons the charge of −1 lies only about 0.12 eV higher than with two.", "The size correction reaches 1.9 eV in the first supercell, so the energy at a charge of −3 is less sure. HSE06 often makes so wide a gap too narrow, by a few tenths of an eV or, in the widest, by over 2 eV, so levels may lie further from one edge or both than is given, and one just inside the true gap may be missed. The edges' error also passes into the formation energies of charged states, and of those with a shallow or localised carrier.", "The chemical potentials rest on energies at 0 K in r²SCAN, by our DFT code, of the elements, the host and any competing phases, each relaxed within its symmetry and searched for lower magnetic states in small cells. Those phases were picked from lists of known and predicted crystals by earlier calculations and learned potentials' estimates, so one may have been missed. Unmeasured cells that seem to be only the host with a little of the guest weren't counted."], "on HSE06": ["Our DFT code then relaxed the perfect cell and seven of the defect's structures in HSE06, on the same lattice. The perfect cell's atoms hardly moved. The valence-band top and the gap of 3.14 eV are HSE06's by our DFT code for the crystal's own cell, whose atoms were relaxed likewise, but on a k-mesh and with its symmetry kept. That hardly changed the gap.", "At each structure's end our DFT code searched for a lower electronic state, with the net spin free. The atoms were held in that search, so it can miss a state that is lower only once they have moved. For the states that count it found none more than 0.03 eV lower.", "At a charge of +1 the defect was also relaxed from the structure and spin that it has in DD-RSH-CAM, which gave no clearly lower state that it holds tightly.", "With r²SCAN, VASP also relaxed the states that are stable or nearly so in a larger supercell, of 184 atoms whose images lie 13.0 Å apart, and corrected them likewise. That changed their energies by −0.03 eV at +1, +0.02 eV at 0, 0.00 eV at −1 and −0.04 eV at −2. HSE06 wasn't run in that cell, and its energies at those charges are given the same changes. Any other charge takes the change of the nearest one that was repeated.", "As the Fermi level rises through the gap, the defect's charge goes from +1 to 0, then −1, then −2. (+1/0) lies 0.87 eV above the valence-band top and 2.27 eV below the conduction-band bottom. (0/−1) lies 1.17 eV above the valence-band top and 1.97 eV below the conduction-band bottom. (−1/−2) lies 1.84 eV above the valence-band top and 1.30 eV below the conduction-band bottom.", "At a charge of −1, with four unpaired electrons and 70% of the atoms' spin on one Co, it has 4 C at 1.99 Å, where Si had 4 C at 1.89 Å. At a charge of 0, with one unpaired electron and 74% of the atoms' spin on one Co, it has 4 C at 1.93 Å, where Si had 4 C at 1.89 Å. At a charge of −2, with three unpaired electrons and 81% of the atoms' spin on one Co, it has 4 C at 2.03 Å, where Si had 4 C at 1.89 Å. At a charge of +1, it has 4 C at 1.87 Å, where Si had 4 C at 1.89 Å.", "The defect's own relaxation in HSE06 gained 0.01 eV at +1, 0.01 eV at 0, 0.01 eV at −1, 0.02 eV at −2 and 0.02 eV at −3.", "At a charge of −2 the defect can capture a hole from the valence-band top, which frees 1.84 eV. The atoms then move, by 0.6 amu^½ Å in mass-weighted distance, and give 0.28 eV to phonons, so the emission peaks at 1.56 eV. Of that relaxation, 0.11 eV is the correction for the cell's size, mostly for the ions' polarisation beyond it. The motion and its forces are only those within the cell. By the forces that set off that motion, the phonons' mean energy is 93 meV, and so the Huang–Rhys factor is 3.0. That makes the band 0.38 eV wide at half its height in the cold, and 0.39 eV at 300 K. The two states' parabolas cross 2.2 eV up, which is the classical barrier to capture without light. Any error in HSE06's gap passes into these energies. Stiff modes rule the phonons' mean energy, so the Huang–Rhys factor is a lower bound. This isn't the light of a transition within Co's own d or f shells, which wasn't calculated. This hybrid's light, as it's calculated here, wasn't checked against measurement.", "Where Co has a partly filled d or f shell, its levels are less sure, since its starting structures and spins come from semilocal functionals, and a hybrid too can misplace such a shell.", "HSE06 often makes so wide a gap too narrow, by a few tenths of an eV or, in the widest, by over 2 eV, so levels may lie further from one edge or both than is given, and one just inside the true gap may be missed."], "on DD-RSH-CAM": ["Our DFT code then relaxed the perfect cell and seven of the defect's structures in DD-RSH-CAM, on the same lattice. The perfect cell's atoms hardly moved. The valence-band top and the gap of 3.34 eV are DD-RSH-CAM's by our DFT code for the crystal's own cell, whose atoms were relaxed likewise, but on a k-mesh and with its symmetry kept. That hardly changed the gap. DD-RSH-CAM's share of exact exchange falls from 100% at short range to 15% at long range, which is the inverse of the crystal's electronic permittivity, and is half way between at 0.3 Å.", "At each structure's end our DFT code searched for a lower electronic state, with the net spin free. The atoms were held in that search, so it can miss a state that is lower only once they have moved. At a charge of +1 the state that counts is that search's, with opposed moments and no net spin, and lies 1.33 eV below the state with no net spin from which the search began, which is part of its gain on relaxing. At a charge of −1 the state that counts is that search's, with four unpaired electrons, and lies 0.16 eV below the state with two unpaired electrons from which the search began, which is part of its gain on relaxing.", "At a charge of +1 the defect was also relaxed from the structure and spin that it has in HSE06, which gave no clearly lower state that it holds tightly.", "With r²SCAN, VASP also relaxed the states that are stable or nearly so in a larger supercell, of 184 atoms whose images lie 13.0 Å apart, and corrected them likewise. That changed their energies by −0.03 eV at +1, +0.02 eV at 0, 0.00 eV at −1 and −0.04 eV at −2. DD-RSH-CAM wasn't run in that cell, and its energies at those charges are given the same changes. Any other charge takes the change of the nearest one that was repeated.", "As the Fermi level rises through the gap, the defect's charge goes from +1 to 0, then −1, then −2. (+1/0) lies 0.69 eV above the valence-band top and 2.64 eV below the conduction-band bottom. (0/−1) lies 1.00 eV above the valence-band top and 2.34 eV below the conduction-band bottom. (−1/−2) lies 1.83 eV above the valence-band top and 1.51 eV below the conduction-band bottom.", "That puts (+1/0) 1.83 eV, (0/−1) 1.42 eV and (−1/−2) 0.93 eV below HSE06's conduction-band bottom.", "At a charge of −1, with four unpaired electrons and 78% of the atoms' spin on one Co, it has 4 C at 1.99 Å, where Si had 4 C at 1.89 Å. At a charge of 0, with one unpaired electron and 63% of the atoms' spin on one Co, it has 4 C at 1.98 to 2.07 Å, where Si had 4 C at 1.89 Å. At a charge of −2, with three unpaired electrons and 89% of the atoms' spin on one Co, it has 4 C at 2.05 Å, where Si had 4 C at 1.89 Å. At a charge of +1, it has 4 C at 2.02 Å, where Si had 4 C at 1.89 Å.", "In DD-RSH-CAM some of the charge is in a band at a charge of −3, so that state is left out.", "The defect's own relaxation in DD-RSH-CAM gained 1.36 eV at +1, 0.36 eV at 0, 0.34 eV at −1 and 0.07 eV at −2.", "At a charge of −2 the defect can capture a hole from the valence-band top, which frees 1.83 eV. The atoms then move, by 0.6 amu^½ Å in mass-weighted distance, and give 0.32 eV to phonons, so the emission peaks at 1.51 eV. Of that relaxation, 0.11 eV is the correction for the cell's size, mostly for the ions' polarisation beyond it. The motion and its forces are only those within the cell. By the forces that set off that motion, the phonons' mean energy is 93 meV, and so the Huang–Rhys factor is 3.4. That makes the band 0.41 eV wide at half its height in the cold, and 0.42 eV at 300 K. The two states' parabolas cross 1.8 eV up, which is the classical barrier to capture without light. Any error in DD-RSH-CAM's gap passes into these energies. Stiff modes rule the phonons' mean energy, so the Huang–Rhys factor is a lower bound. This isn't the light of a transition within Co's own d or f shells, which wasn't calculated. This hybrid's light, as it's calculated here, wasn't checked against measurement.", "Where Co has a partly filled d or f shell, its levels are less sure, since its starting structures and spins come from semilocal functionals, and a hybrid too can misplace such a shell.", "The search can miss holes that are trapped on separate anions, and the hybrid was given a further start for them only where its notes say so, on one choice of atoms. So a state with several holes may lie lower than any here, by some tenths of an eV or more, which would move or add levels on the valence band's side."]}, "run_times": ["HSE06 single point, with a search for lower states, in our DFT code (96 atoms): 147 s on 8 vCPUs (AMD EPYC).", "HSE06 relaxation, with a search for lower states, in our DFT code (96 atoms): 65 s on 8 vCPUs (AMD EPYC).", "HSE06 band edges of the host in our DFT code, 2 runs (8 atoms): 6 to 9 s each on 16 vCPUs (AMD EPYC).", "HSE06 relaxation of the host's own cell in our DFT code (8 atoms): 11 s on 8 vCPUs (AMD EPYC).", "HSE06 relaxation, with a search for lower states, in our DFT code, 7 runs (96 atoms): 19 to 63 s each on one H200.", "DD-RSH-CAM single point, with a search for lower states, in our DFT code (96 atoms): 237 s on 8 vCPUs (AMD EPYC).", "DD-RSH-CAM relaxation, with a search for lower states, in our DFT code (96 atoms): 75 s on 8 vCPUs (AMD EPYC).", "DD-RSH-CAM band edges of the host in our DFT code, 2 runs (8 atoms): 7 to 9 s each on 16 vCPUs (AMD EPYC).", "DD-RSH-CAM relaxation of the host's own cell in our DFT code (8 atoms): 19 s on 8 vCPUs (AMD EPYC).", "DD-RSH-CAM relaxation, with a search for lower states, in our DFT code, 7 runs (96 atoms): 33 to 75 s each on one H200.", "HSE06 single point, with a search for lower states, in our DFT code (96 atoms): 18 s on one H200.", "DD-RSH-CAM single point, with a search for lower states, in our DFT code (96 atoms): 54 s on one H200.", "HSE06 single point of a reference in our DFT code, 2 runs (2 atoms): 7 to 239 s each on 8 vCPUs (AMD EPYC).", "r²SCAN single point, with a search for lower states, in our DFT code, 5 runs (96 atoms): 34 to 218 s each on 8 vCPUs (AMD EPYC, Intel Xeon).", "r²SCAN single point of a reference in our DFT code, 2 runs (2 atoms): 3 to 28 s each on 8 vCPUs (AMD EPYC).", "G₀W₀ of the host in our DFT code (8 atoms): 16 s on 16 vCPUs (AMD EPYC).", "G₀W₀ of a doped supercell in our DFT code (96 atoms): 43 s on 16 vCPUs (AMD EPYC)."]}